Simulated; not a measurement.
{"step": "C2H2* → CHC* + H*", "face": "Al₃Sc(111)", "about": "Part of a network of reactions for the thermal atomic layer deposition of Al3Sc on itself. The slab was cut from the crystal at rev-vdW-DF2's lattice (a = 4.094 Å), and is 7.3 Å thick, with its lowest 50% of atoms held and Al and Sc outermost. In rev-vdW-DF2 it had the lowest surface energy of 9 endings of 5 low-index faces that aren't polar, each in its smallest cell, at chemical potentials midway between those of the film's equilibria with its two neighbouring solids. In rev-vdW-DF2's tests of this slab with Cl, CO and an adatom, a finer k-mesh than the energies' moved an energy of adsorption by up to 0.03 eV (2.3%), a wider cell (where the site was the same) by 0.04 eV (2.8%), and more held layers by 0.11 eV (7.6%), where the percentages are of those energies' mean size.", "method": "Plane-wave PAW DFT in our DFT code. rev-vdW-DF2 made the structures and vibrations, from starts that learned potentials proposed, and r²SCAN+rVV10, optB88-vdW and RPBE are single points on those structures. optB88-vdW is close kin to rev-vdW-DF2, so their agreement shows little, and RPBE has no dispersion, so it binds large fragments too weakly. A star marks what is adsorbed. Each fragment is alone in its cell on a clean face, where a film that grows is crowded and rough. Energies are electronic, with no zero-point energy unless they say so. The slab is Al48Sc16, with its lowest 32 atoms held, in a cell of 1.16 nm² by 22.5 Å, with a dipole correction. Its k-mesh is 2×2 shifted for structures and 3×3 shifted for energies, which are extrapolated from a Gaussian smearing of 0.2 eV. Each energy had a search for lower electronic states. rev-vdW-DF2's also tested for a magnet, and the other methods have spin only where it found one. Wavenumbers are with the slab held still, so by the reduced mass the stretch of a bond to one of its atoms is too low, by up to about half where that atom is much the lighter. Reactants and products are each at their lowest found, and apart, from runs that aren't among those timed here. Free molecules and solids were relaxed in rev-vdW-DF2 too, in cells and meshes of their own, and each method has one cutoff for them and the slab. Atoms count as bonded within 1.22 times the sum of their covalent radii plus 0.1 Å, and hollows of different stacking aren't told apart.", "search": "The learned potential PET-MAD began 18 scans and 40 guesses with the bonds half made, and refined the lowest, which it also tried at 24 other places. Another learned potential climbed from 32 copies of the lowest tops. DFT tried 3 of the lowest paths, and a lower one may exist. Moves between sites and conformers are taken to be faster than the step. One calculator jumped between all these structures, which is the likely cause of any warning on its trajectory's energy.", "known_errors": ["Against 15 barriers of small molecules on Ru, Rh, Ir and NiAl, derived from measurements (three are those of functionals that match molecular beams, one of them RPBE), the mean absolute error was 0.41 eV (46% of the mean size) in rev-vdW-DF2, 0.50 (55%) in r²SCAN+rVV10, 0.35 (39%) in optB88-vdW and 0.16 (18%) in RPBE. On average rev-vdW-DF2 put the 7 from the gas 0.56 eV (77%) too low, the 5 splittings on the surface 0.29 eV (31%) too low and the 3 recombinations 0.28 eV (22%) too high. In rev-vdW-DF2, 29 differences between them of over 0.2 eV (0.87 on average) were 58% off, and 86% had the right sign. So rev-vdW-DF2 missed our pass mark (0.2 eV and 25%, with differences under 50% off and 85% right in sign). RPBE met it. Trends between faces are barely tested. No measured case had a halogen, a precursor or a large ligand, or was on Mo or a silicide.", "A random 162 steps were searched again on PET-MAD alone, about three times as hard and from another seed. In rev-vdW-DF2 its top was over 0.1 eV lower (about 14% of a typical barrier) in 24, and that much higher in 11. Only 10 of the lower ones were converged saddles that lead to the products, and those were at most 0.5 eV lower.", "As a test of the program alone, VASP made r²SCAN+rVV10 single points on the same structures for 1099 steps of smaller fragments without spin. Its barriers differed from our DFT code's by a mean 0.004 eV (0.6% of their mean size), and by at most 0.03."], "outcome": "The top is a saddle that was converged on DFT's forces, with a negative curvature along its mode. DFT relaxations from its two sides gave the structures before and after it. Those could stop at 0.05 eV/Å, so either may be a shelf and no true minimum.", "top_above_the_reactants_eV": {"rev-vdW-DF2": 1.45, "r²SCAN+rVV10": 1.52, "optB88-vdW": 1.47, "RPBE": 1.52, "range": "0.07 eV, 5% of their mean size (0.07 eV without RPBE)"}, "top_above_the_free_molecule_eV": {"rev-vdW-DF2": -0.9, "r²SCAN+rVV10": -1.0, "optB88-vdW": -0.89, "RPBE": -0.19, "range": "0.81 eV, 109% of their mean size (0.11 eV without RPBE)", "signs": "agree"}, "reaction_energy_eV": {"rev-vdW-DF2": 0.38, "r²SCAN+rVV10": 0.25, "optB88-vdW": 0.35, "RPBE": 0.59, "range": "0.34 eV, 87% of their mean size (0.13 eV without RPBE)", "signs": "agree"}, "rates": {"about": "By transition-state theory, at kT/h over the highest in free energy of the top and the two sides, with no tunnelling, diffusion or count of equivalent paths. Where two fragments meet, a constant is per site, and is to be multiplied by both coverages. The adsorbate's atoms vibrate harmonically on a rigid slab, with imaginary modes and those under 50 cm⁻¹ raised to that, which understates the entropy of what is loosely bound.", "°C": [200, 300, 400], "forward": {"rev-vdW-DF2_zero_point_change_to_the_top_eV": -0.19, "rev-vdW-DF2_prefactor_over_the_top_at_300_°C_per_s": "1.2e+13", "log10_rate_constant_per_s": {"rev-vdW-DF2": [-0.4, 2.0, 3.7], "r²SCAN+rVV10": [-1.2, 1.4, 3.2], "optB88-vdW": [-0.7, 1.8, 3.5], "RPBE": [-1.3, 1.3, 3.1], "range": [0.9, 0.7, 0.6], "range_without_RPBE": [0.8, 0.6, 0.5]}}, "backward": {"rev-vdW-DF2_zero_point_change_to_the_top_eV": -0.04, "rev-vdW-DF2_prefactor_over_the_top_at_300_°C_per_s": "1.8e+13", "log10_rate_constant_per_s": {"rev-vdW-DF2": [2.3, 4.2, 5.6], "r²SCAN+rVV10": [0.1, 2.5, 4.1], "optB88-vdW": [1.7, 3.8, 5.2], "RPBE": [3.7, 5.4, 6.6], "range": [3.6, 2.9, 2.5], "range_without_RPBE": [2.2, 1.7, 1.5]}}, "from_the_gas": {"about": "Of an ideal gas that is trapped at every collision, and then either leaves or takes this step, on 15 sites a nm².", "collisions_per_site_and_s_at_10_Pa": [16000.0, 14000.0, 13000.0], "log10_chance_per_collision": {"rev-vdW-DF2": [0.0, 0.0, 0.0], "r²SCAN+rVV10": [0.0, 0.0, 0.0], "optB88-vdW": [0.0, 0.0, 0.0], "RPBE": [-0.5, -0.9, -1.2], "range": [0.5, 0.9, 1.2], "range_without_RPBE": [0.0, 0.0, 0.0]}}}, "in_rev-vdW-DF2": {"apart": {"C2H2*": "C to 1 Al and 1 Sc (×2)", "CHC*": "C to 3 Al and 1 Sc; C to 2 Al and 1 Sc", "H*": "H to 2 Al and 1 Sc"}, "along_the_path": {"before": {"eV_against_the_top_on_the_structures_mesh": -1.42, "parting_C3–H4_Å": 1.1, "bonded": "C to 1 Al and 1 Sc (×2)"}, "top": {"eV_against_the_top_on_the_structures_mesh": 0.0, "parting_C3–H4_Å": 1.57, "bonded": "C to 1 Al and 1 Sc (×2); H to 1 Al and 1 Sc"}, "after": {"eV_against_the_top_on_the_structures_mesh": -0.7, "parting_C3–H4_Å": 3.13, "bonded": "C to 1 Al and 1 Sc; C to 2 Al and 1 Sc; H to 2 Al and 1 Sc"}}, "at_the_top": {"bonds_to_the_slab_Å": {"C1–Al(s)": [2.04], "C1–Sc(s)": [2.55], "C3–Al(s)": [1.97], "C3–Sc(s)": [2.26], "H4–Al(s)": [1.99], "H4–Sc(s)": [2.06]}, "own_bonds_Å": {"C1–H2": 1.09, "C1–C3": 1.34}, "bader_charge_e": -1.99, "bader_charges_e": {"C1": -0.75, "H2": 0.09, "C3": -0.92, "H4": -0.41}, "work_function_eV": {"clean": 4.43, "with_it": 4.37}, "d_band_centre_of_the_bonded_atoms_when_clean_eV": 1.95, "largest_move_of_a_slab_atom_Å": 0.17, "wavenumbers_cm-1": "1086i 219 245 380 395 454 621 819 902 1043 1412 3077", "structure_Å": "C1 0.00 0.00 1.66; H2 0.48 0.41 2.55; C3 -1.28 -0.10 1.28; H4 -2.27 1.12 1.21; Sc(s) -0.83 1.55 -0.19; Al(s) 0.81 -0.99 0.07; Al(s) -2.35 -1.09 -0.04; Al(s) -3.75 1.58 -0.04"}}, "notes": ["No barrier was sought between the gas and its adsorbed state."], "run_times": ["a search for a fragment's poses with the learned potential PET-MAD (68 atoms): 251 s on 16 vCPUs (AMD EPYC).", "a search for a step's saddles with the learned potential PET-MAD (68 atoms): 368 s on 16 vCPUs (AMD EPYC).", "rev-vdW-DF2 search for a saddle and its ends in our DFT code, with the learned potential PET-MAD choosing the steps (68 atoms): 517 s on 16 vCPUs (AMD EPYC).", "rev-vdW-DF2 relaxation of a slab in our DFT code (64 atoms): 17 s on 16 vCPUs (AMD EPYC).", "rev-vdW-DF2 single point on a slab in our DFT code, with a search for lower electronic states, 3 runs (64 to 68 atoms): 12 to 262 s each on 16 vCPUs (AMD EPYC).", "r²SCAN+rVV10 single point on a slab in our DFT code, with a search for lower electronic states, 2 runs (64 to 68 atoms): 69 to 104 s each on 16 vCPUs (AMD EPYC).", "optB88-vdW single point on a slab in our DFT code, with a search for lower electronic states, 2 runs (64 to 68 atoms): 29 to 39 s each on 16 vCPUs (AMD EPYC).", "RPBE single point on a slab in our DFT code, with a search for lower electronic states, 2 runs (64 to 68 atoms): 25 to 40 s each on 16 vCPUs (AMD EPYC, Intel Xeon).", "searches for saddles and their ends with a learned potential, and not DFT (68 atoms): 12 s on one shared H100.", "rev-vdW-DF2 force constants of an adsorbate by finite differences in our DFT code (68 atoms): 260 s on 16 vCPUs (AMD EPYC)."]}